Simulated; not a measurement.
{"formula": "In2TeSe4", "space_group": "I4/m", "property": "point defect", "of": {"defect": "N on Se's site"}, "method": {"name": "HSE06 supercell at one k-point, with the atoms held where r²SCAN+rVV10 left them after a search in PBEsol, and corrected for its size", "program": "VASP 6.6.1, with our DFT code for the band gap and the permittivities, and pydefect 0.10.1 for the correction", "known_error": "Only two deep acceptors' levels were checked, which were 0.06 and 0.13 eV deeper than measured; it binds localised holes less deeply than our study in r²SCAN, by up to 2 eV in the widest gaps."}, "notes": ["Charges from +1 to −1 were calculated, in a supercell of 56 atoms whose images lie 12.8 Å apart. There, at one mean-value k-point, away from Γ, VASP relaxed nine defect structures with PBEsol, and then, with r²SCAN+rVV10, the best at each charge that the defect held. A relaxation stops, often at its first step in the second functional, once it is predicted to gain under 4 meV more in the first or 8 meV in the second, and that gain is counted. One that runs out of steps may have up to 50 meV left. The size correction (after Kumagai and Oba) uses a static permittivity of 10 to 23 by axis.", "VASP then ran HSE06 on four of the defect's structures and on the perfect cell, with the atoms held. Those are the states that were stable in r²SCAN or might become so, and the hybrid hasn't tested any other charge. The valence-band top is the perfect cell's highest level, moved by r²SCAN's step from its k-point to the true top, and the gap of 2.1 eV is HSE06's by our DFT code. These values leave out spin–orbit coupling, which hardly changes the ground state's gap.", "Only the nearest neighbours are listed, so longer bonds may be left out.", "The remaining notes are on the crystal's structure and ground state.", "The gap in r²SCAN+rVV10 is typically 20 to 30% too narrow, by our tests."], "caution": "Some of these results are doubtful; see the notes after them.", "values": {"host_band_gap_eV": 2.05, "stable_charges": [1, 0, -1], "transition_levels": [{"charges": "+1/0", "above_valence_band_eV": 0.3, "below_conduction_band_eV": 1.75}, {"charges": "0/-1", "above_valence_band_eV": 0.73, "below_conduction_band_eV": 1.32}]}, "structure": {"cell": {"a": 7.566, "c": 6.965}, "sites": [["In", "4d", 0, 0.5, 0.25], ["Te", "2a", 0, 0, 0], ["Se", "8h", 0.1891, 0.3236, 0]], "relaxed_in": "r²SCAN+rVV10", "starting_structure": "a calculated one from the Alexandria database"}, "ground_state": {"method": "r²SCAN+rVV10", "program": "our DFT code", "energy_above_hull_meV_per_atom": 0, "magnetic_order": "none"}, "notes_on_the_results": {"notes": ["As the Fermi level rises through the gap, the defect's charge goes from +1 to 0, then −1. (+1/0) lies 0.30 eV above the valence-band top and 1.75 eV below the conduction-band bottom. (0/−1) lies 0.73 eV above the valence-band top and 1.32 eV below the conduction-band bottom.", "Counting from the valence-band top, the study from r²SCAN+rVV10's energies, in the same gap, has (+1/0) unsettled at 0.25 eV; (0/−1) at 0.79 eV. That study's energy at a charge of 0 isn't plain r²SCAN's, whose self-interaction tends to spread a carrier. The trapped hole's energy is taken from its orbital, as calculated in the same structure without that carrier.", "At a charge of −1, it has 1 Te at 2.06 Å and 2 In at 2.13 Å, where Se had 2 In at 2.62 Å and 1 Te at 2.84 Å, and lies 0.6 Å off the site. At a charge of 0, with one unpaired electron and 56% of the atoms' spin on one Te, it has 1 Te at 2.00 Å and 2 In at 2.18 Å, where Se had 2 In at 2.62 Å and 1 Te at 2.84 Å, and lies 0.7 Å off the site. At a charge of +1, it has 1 Te at 1.97 Å and 2 In at 2.19 to 2.24 Å, where Se had 2 In at 2.62 Å and 1 Te at 2.84 Å, and lies 0.7 Å off the site, and one Te atom has moved 0.9 Å off its site.", "With self-interaction taken out, the study in r²SCAN traps a hole 0.79 eV from the valence-band top, at a charge of 0. Methods can differ by half an eV or more on such a carrier, even on one structure.", "At a charge of +1 at least one starting structure didn't settle, or rearranged the whole cell, and is left out.", "In the study in r²SCAN, the last hole at a charge of +1 is bound hardly more deeply, if at all, than one that traps itself in the perfect crystal, which gains perhaps 0.20 eV with its self-interaction avoided. So it may belong or pass to the host, and that charge may not be stable."]}, "run_times": {"this_property": ["Our DFT code, r²SCAN single point, 2 runs (7 atoms): 5 s (45 k-points) and 33 s (192 k-points) on 4 vCPUs (Intel Xeon Platinum 8488C).", "Our DFT code, r²SCAN single point with band energies, 5 runs (7 atoms): from 5 s (45 k-points, bands at 43 k-points) to 15 s (45 k-points, bands at 57 k-points) on 4 vCPUs, summing to 53 s.", "Our DFT code, HSE06 single point with band energies (7 atoms, 45 k-points, bands at 7 k-points): 72 s on 16 vCPUs (Intel Xeon).", "Our DFT code, r²SCAN DFPT Γ-point phonons, permittivity and Born charges with their ground state (7 atoms, 72 k-points, 6×6×6 k-mesh for the density and further k-points of its own for the field's response): 3.3 min on 4 vCPUs (Intel Xeon Platinum 8375C).", "pydefect, finite-size charge corrections, 15 runs: 2 to 3 s each on 4 vCPUs (AMD EPYC), summing to 38 s.", "Its runs, timed or not, include those on the perfect crystal, and the semilocal search for the defect's structures."]}}